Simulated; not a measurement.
{"formula": "Ru3(CO)6Cl6·8H2O", "space_group": "P-1", "property": "band gap", "method": {"name": "HSE06, without phonons or spin–orbit coupling, but for the values that name the coupling", "program": "dft", "known_error": ""}, "notes": ["In our tests on eight semiconductors of Ru or Ir, HSE06's gaps were 0.3 eV wider than measured on average, and r²SCAN's were the nearer in six.", "HSE06's band edges were sought on its k-mesh, at points where the ground state's bands lie at or near their edges, and where its own levels pointed to a narrower gap. So a place that symmetry doesn't fix is usually taken from those bands, and is only rough.", "Coordinates of k are in the reciprocal axes of the conventional cell."], "values": {"band_gap_eV": 2.41, "gap_type": "indirect, but nearly direct", "valence_top_at": "zone-boundary point k = (−0.5, 0.5, 0.5)", "conduction_bottom_at": "near k = (−0.1, 0.29, 0.34)", "least_direct_gap_eV": 2.44, "least_direct_gap_at": "near k = (−0.1, 0.29, 0.34)", "band_gap_with_spin_orbit_eV": 2.38}, "structure": {"cell": {"a": 6.123, "b": 6.997, "c": 14.688, "alpha": 89.56, "beta": 99.67, "gamma": 116.13}, "sites": [["Ru", "1a", 0, 0, 0], ["Ru", "2i", 0.2504, 0.3793, 0.6727], ["H", "2i", 0.057, 0.031, 0.1812], ["H", "2i", 0.0946, 0.499, 0.1227], ["H", "2i", 0.2772, 0.3492, 0.9236], ["H", "2i", 0.2295, 0.7467, 0.0172], ["H", "2i", 0.2923, 0.4041, 0.0274], ["H", "2i", 0.3298, 0.8946, 0.9351], ["H", "2i", 0.322, 0.164, 0.1608], ["H", "2i", 0.3727, 0.6594, 0.1471], ["C", "2i", 0.097, 0.7888, 0.3406], ["C", "2i", 0.2153, 0.5955, 0.6046], ["C", "2i", 0.2655, 0.24, 0.5669], ["O", "2i", 0.1703, 0.0326, 0.1413], ["O", "2i", 0.1915, 0.7235, 0.5617], ["O", "2i", 0.2405, 0.5766, 0.0952], ["O", "2i", 0.1933, 0.8319, 0.9678], ["O", "2i", 0.2938, 0.2962, 0.9849], ["O", "2i", 0.3032, 0.8978, 0.3509], ["O", "2i", 0.2825, 0.1592, 0.5034], ["Cl", "2i", 0.2721, 0.567, 0.8155], ["Cl", "2i", 0.2959, 0.1019, 0.766], ["Cl", "2i", 0.3039, 0.4199, 0.3078]], "relaxed_in": "r²SCAN+rVV10", "starting_structure": "a measured one from the Crystallography Open Database"}, "ground_state": {"method": "r²SCAN+rVV10", "program": "dft", "energy_above_hull_meV_per_atom": 42, "band_gap_eV": 0.94, "magnetic_order": "none"}, "notes_on_the_results": {"notes": ["The gap with spin–orbit coupling is HSE06's, less the 0.03 eV that the coupling takes from the gap in r²SCAN on this structure.", "The remaining notes are on the crystal's structure and ground state.", "Its volume ends 6% smaller than in the measured structure from which it began. The calculation leaves out thermal and zero-point expansion."]}, "run_times": {"this_property": ["HSE06 single point with band energies (45 atoms, 30 k-points, bands at 8 k-points): 41 s on 32 vCPUs (AMD EPYC).", "r²SCAN single point, 2 runs (45 atoms): 5 s (24 k-points) and 43 s (72 k-points) on 16 vCPUs.", "r²SCAN single point with band energies, 2 runs (45 atoms, 50 k-points): 39 s (bands at 159 k-points) and 41 s (bands at 52 k-points) on 16 vCPUs (Intel Xeon).", "r²SCAN+SOC single point with band energies (45 atoms, 32 k-points, with a search for the band edges over many further k-points): 37 s on 16 vCPUs (Intel Xeon).", "Together these used 66 vCPU-minutes.", "Of these, the runs added for a study of the band edges with spin–orbit coupling (methods run: r²SCAN, r²SCAN+SOC) used 44 vCPU-minutes.", "A calculation may also rest on runs that weren't added for it."]}}